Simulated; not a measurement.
{"formula": "Rb3Y3PuS8", "space_group": "R-3m", "property": "refractive index and optical absorption", "method": {"name": "r²SCAN+rVV10 by independent particles, moved to HSE06's gap, without excitons, local fields, phonons or spin–orbit coupling", "program": "dft", "known_error": "We have no test on magnets, and in our tests on 54 other crystals with direct gaps over 1.2 eV, it missed the refractive index measured below the gap by 3% on average."}, "notes": ["Spin–orbit coupling, which is left out, splits a partly filled f shell, and may change the gap and this spectrum markedly.", "The onsets share the error of HSE06's gap. We have no test on such magnets, and in our tests on four magnetic dioxides of actinides HSE06 missed the measured gap by 0.3 eV on average.", "Coordinates of k are in the reciprocal axes of the conventional cell.", "The remaining notes are on the crystal's structure and ground state.", "A partly filled 5f shell has several states in r²SCAN, and a calculation can end in one that is up to 0.1 eV per atom above the lowest, with another gap and another ranking of the magnetic orders.", "r²SCAN puts the filled 5f levels of plutonium too high and the empty ones too low, so the real gap may be much wider than r²SCAN's.", "r²SCAN+rVV10 can choose the wrong magnetic order, or give one to a crystal that really has none."], "caution": "Some of these results are doubtful; see the notes after them.", "values": {"refractive_index_at_long_wavelengths": 2.13, "electronic_permittivity": 4.54, "refractive_index_at_589_nm": 2.3, "refractive_index_at_589_nm_by_polarisation": {"across c": 2.4, "along c": 2.09}, "birefringence_at_long_wavelengths": 0.178, "birefringence_at_589_nm": 0.316, "abbe_number": null, "onset_of_direct_absorption_at_1_per_μm_eV": 2.2, "onset_above_band_gap_eV": 0.2, "onset_of_direct_absorption_at_10_per_μm_eV": 4.06, "direct_absorption_at_589_nm_per_μm": 0, "efficiency_of_an_ideal_solar_cell_0.5_μm_thick_by_direct_absorption_percent": 16.1}, "structure": {"cell": {"a": 8.03, "c": 23.124}, "sites": [["Rb", "9d", 0.5, 0, 0.5], ["Y", "9e", 0.5, 0, 0], ["Pu", "3a", 0, 0, 0], ["S", "6c", 0, 0, 0.2692], ["S", "18h", 0.1641, 0.8359, 0.0629]], "relaxed_in": "r²SCAN+rVV10", "starting_structure": "a calculated one from the Alexandria database"}, "ground_state": {"method": "r²SCAN+rVV10", "program": "dft", "energy_above_hull_meV_per_atom": 16, "magnetic_order": "ferromagnetic", "kind_of_order_is_decided_in_this_method": false}, "notes_on_the_results": {"notes": ["Every transition is moved up by 1.18 eV, which makes the least direct gap 2.15 eV, as in HSE06. The band gap in HSE06 is 2.01 eV, and without phonons nothing is absorbed between the two.", "The transition across r²SCAN+rVV10's least direct gap, at the zone-boundary point k = (0, 0.5, 1), is forbidden or nearly so: its Kane energy 2|p|²/m is under 0.01 eV. The first transition at that point whose mean Kane energy is 1 eV or more lies 2.23 eV higher.", "Some polarisation reaches 1 per μm at 2.20 eV, and at 3.61 eV all of them do, a spread of 1.42 eV. By axis, it is first reached at 2.20 eV across c and 2.82 eV along c.", "Up to 9 eV, the mean ε₂, smoothed by 0.1 eV, has peaks of 0.72 at 2.6 eV, 0.94 at 3.2 eV, 4.6 at 5.5 eV and 6.5 at 8.0 eV.", "The mean index rises by 0.0810 from 656 to 486 nm, for an Abbe number of 16.1, which doesn't count, since the crystal absorbs at or near those wavelengths.", "Sunlight (AM1.5G) offers 14.4 mA/cm² above the band gap of 2.01 eV, of which a film 500 nm thick on a mirror, with no reflection at its front, absorbs 10.3 by direct transitions. With only the radiative loss of a perfect absorber with that gap, a film's efficiency would be 16.1%. That is as uncertain as the absorption near the edge.", "The shift exceeds the gap that it corrects, so the strength of the absorption near the edge is uncertain. Where that absorption is strong, the index is uncertain too, even at long wavelengths. In a magnet one shift for all transitions is crude, and those within an ion's own shell, which colour many such crystals, are missing. Its magnetic order, with its orbitals, has less symmetry than the given structure, and so adds to any difference between polarisations. Domains, or warmth, would average that part out. With Pu, spin–orbit coupling could lower the edge by anything from almost nothing to about 1.2 eV, and no value from this spectrum is corrected for that. If p, d or f levels of Pu form a band edge, spin–orbit coupling mixes them, which can brighten a weak or forbidden transition, though not one that parity forbids, and can shrink the spread between polarisations. r²SCAN+rVV10 misplaces the f levels of Pu, so the transitions from or to them are unreliable.", "The order of its spins splits polarisations that the given structure makes alike, so the spread of the onsets is unsure, and the birefringence may owe something to that order.", "The remaining notes are on the crystal's structure and ground state.", "The ground state's moments on plutonium are the spins alone, without the orbital moments that spin–orbit coupling brings. The real moments on plutonium, and their order, may be quite different, or they may vanish.", "The magnetic order is undecided, since the lowest states are too close to rank with confidence.", "The gap depends on the order: in r²SCAN+rVV10 and on the same k-points, another state, with opposed spins and no net moment, has a gap that is 0.14 eV wider."]}, "run_times": {"this_property": ["HSE06 single point with band energies, 2 runs (15 atoms, 16 k-points, bands at 4 k-points, spin-polarised): 12 min each on 16 vCPUs (Intel Xeon).", "PBEsol+U single point, 3 runs (15 atoms, 9 k-points, spin-polarised): 27 s to 2.1 min each on 4 vCPUs (Intel Xeon), summing to 3.7 min.", "PBEsol+U search for the lowest filling of the orbitals (15 atoms, 9 k-points, spin-polarised, light settings): 2.1 min on 4 vCPUs (Intel Xeon).", "r²SCAN+rVV10 single point with independent-particle optics, 2 runs (15 atoms, 96 k-points, spin-polarised): 1.8 min (1 k-point for the optics, 51 empty bands) and 18 min (104 empty bands, k·p interpolation between the k-points) on 16 vCPUs (Intel Xeon).", "Together these used 12 vCPU-hours."]}}